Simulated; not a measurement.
{"step": "PH3* → PH2* + H*", "face": "NiAl(110)", "about": "Part of a network of reactions for the thermal atomic layer deposition of NiAl on itself. The slab was cut from the crystal at rev-vdW-DF2's lattice (a = 2.881 Å), and is 6.2 Å thick, with its lowest 50% of atoms held and Al and Ni outermost. In rev-vdW-DF2 it had the lowest surface energy of 8 endings of 5 low-index faces that aren't polar, each in its smallest cell, at chemical potentials midway between those of the film's equilibria with its two neighbouring solids. In rev-vdW-DF2's tests of this slab with Cl, CO and an adatom, a finer k-mesh than the energies' moved an energy of adsorption by up to 0.02 eV (1.2%), a wider cell (where the site was the same) by 0.01 eV (1.1%), and more held layers by 0.04 eV (2.9%), where the percentages are of those energies' mean size.", "method": "Plane-wave PAW DFT in our DFT code. rev-vdW-DF2 made the structures and vibrations, from starts that learned potentials proposed, and r²SCAN+rVV10, optB88-vdW and RPBE are single points on those structures. optB88-vdW is close kin to rev-vdW-DF2, so their agreement shows little, and RPBE has no dispersion, so it binds large fragments too weakly. A star marks what is adsorbed. Each fragment is alone in its cell on a clean face, where a film that grows is crowded and rough. Energies are electronic, with no zero-point energy unless they say so. The slab is Al32Ni32, with its lowest 32 atoms held, in a cell of 0.94 nm² by 22.5 Å, with a dipole correction. Its k-mesh is 2×2 shifted for structures and 3×3 for energies, which are extrapolated from a Gaussian smearing of 0.2 eV. Each energy had a search for lower electronic states. rev-vdW-DF2's also tested for a magnet, and the other methods have spin only where it found one. Wavenumbers are with the slab held still, so by the reduced mass the stretch of a bond to one of its atoms is too low, by up to about half where that atom is much the lighter. Reactants and products are each at their lowest found, and apart, from runs that aren't among those timed here. Free molecules and solids were relaxed in rev-vdW-DF2 too, in cells and meshes of their own, and each method has one cutoff for them and the slab. Atoms count as bonded within 1.22 times the sum of their covalent radii plus 0.1 Å, and hollows of different stacking aren't told apart.", "search": "The learned potential PET-MAD began 18 scans and 40 guesses with the bonds half made, and refined the lowest, which it also tried at 24 other places. Another learned potential climbed from 32 copies of the lowest tops. DFT tried 1 of the lowest paths, and a lower one may exist. Moves between sites and conformers are taken to be faster than the step. One calculator jumped between all these structures, which is the likely cause of any warning on its trajectory's energy.", "known_errors": ["Against 15 barriers of small molecules on Ru, Rh, Ir and NiAl, derived from measurements (three are those of functionals that match molecular beams, one of them RPBE), the mean absolute error was 0.41 eV (46% of the mean size) in rev-vdW-DF2, 0.50 (55%) in r²SCAN+rVV10, 0.35 (39%) in optB88-vdW and 0.16 (18%) in RPBE. On average rev-vdW-DF2 put the 7 from the gas 0.56 eV (77%) too low, the 5 splittings on the surface 0.29 eV (31%) too low and the 3 recombinations 0.28 eV (22%) too high. In rev-vdW-DF2, 29 differences between them of over 0.2 eV (0.87 on average) were 58% off, and 86% had the right sign. So rev-vdW-DF2 missed our pass mark (0.2 eV and 25%, with differences under 50% off and 85% right in sign). RPBE met it. Trends between faces are barely tested. No measured case had a halogen, a precursor or a large ligand, or was on Mo or a silicide.", "A random 162 steps were searched again on PET-MAD alone, about three times as hard and from another seed. In rev-vdW-DF2 its top was over 0.1 eV lower (about 14% of a typical barrier) in 24, and that much higher in 11. Only 10 of the lower ones were converged saddles that lead to the products, and those were at most 0.5 eV lower.", "As a test of the program alone, VASP made r²SCAN+rVV10 single points on the same structures for 1099 steps of smaller fragments without spin. Its barriers differed from our DFT code's by a mean 0.004 eV (0.6% of their mean size), and by at most 0.03."], "outcome": "The top is a saddle that was converged on DFT's forces, with a negative curvature along its mode. DFT relaxations from its two sides gave the structures before and after it. Those could stop at 0.05 eV/Å, so either may be a shelf and no true minimum.", "top_above_the_reactants_eV": {"rev-vdW-DF2": 0.27, "r²SCAN+rVV10": 0.16, "optB88-vdW": 0.38, "RPBE": 0.39, "range": "0.23 eV, 77% of their mean size (0.22 eV without RPBE)"}, "top_above_the_free_molecule_eV": {"rev-vdW-DF2": -0.65, "r²SCAN+rVV10": -0.97, "optB88-vdW": -0.5, "RPBE": -0.06, "range": "0.91 eV, 167% of their mean size (0.47 eV without RPBE)", "signs": "agree"}, "reaction_energy_eV": {"rev-vdW-DF2": -0.32, "r²SCAN+rVV10": -0.53, "optB88-vdW": -0.21, "RPBE": -0.19, "range": "0.34 eV, 109% of their mean size (0.32 eV without RPBE)", "signs": "agree"}, "rates": {"about": "By transition-state theory, at kT/h over the highest in free energy of the top and the two sides, with no tunnelling, diffusion or count of equivalent paths. Where two fragments meet, a constant is per site, and is to be multiplied by both coverages. The adsorbate's atoms vibrate harmonically on a rigid slab, with imaginary modes and those under 50 cm⁻¹ raised to that, which understates the entropy of what is loosely bound.", "°C": [200, 300, 400], "forward": {"rev-vdW-DF2_zero_point_change_to_the_top_eV": -0.1, "rev-vdW-DF2_prefactor_over_the_top_at_300_°C_per_s": "9.9e+11", "log10_rate_constant_per_s": {"rev-vdW-DF2": [10.1, 10.5, 10.7], "r²SCAN+rVV10": [11.3, 11.5, 11.6], "optB88-vdW": [8.9, 9.5, 9.9], "RPBE": [8.8, 9.4, 9.9], "range": [2.5, 2.1, 1.7], "range_without_RPBE": [2.4, 2.0, 1.7]}}, "backward": {"rev-vdW-DF2_zero_point_change_to_the_top_eV": -0.01, "rev-vdW-DF2_prefactor_over_the_top_at_300_°C_per_s": "1.1e+13", "log10_rate_constant_per_s": {"rev-vdW-DF2": [6.7, 7.9, 8.7], "r²SCAN+rVV10": [5.8, 7.1, 8.0], "optB88-vdW": [6.8, 7.9, 8.7], "RPBE": [6.9, 8.0, 8.8], "range": [1.1, 0.9, 0.8], "range_without_RPBE": [1.0, 0.8, 0.7]}}, "from_the_gas": {"about": "Of an ideal gas that is trapped at every collision, and then either leaves or takes this step, on 15 sites a nm².", "collisions_per_site_and_s_at_10_Pa": [14000.0, 13000.0, 12000.0], "log10_chance_per_collision": {"rev-vdW-DF2": [0.0, 0.0, 0.0], "r²SCAN+rVV10": [0.0, 0.0, 0.0], "optB88-vdW": [0.0, 0.0, -0.1], "RPBE": [-2.8, -2.8, -2.8], "range": [2.8, 2.8, 2.8], "range_without_RPBE": [0.0, 0.0, 0.1]}}}, "in_rev-vdW-DF2": {"apart": {"PH3*": "P to 1 Ni", "H*": "H to 1 Al and 2 Ni", "PH2*": "P to 2 Al and 2 Ni"}, "along_the_path": {"before": {"eV_against_the_top_on_the_structures_mesh": -0.03, "parting_P1–H2_Å": 1.61, "bonded": "P to 2 Al and 2 Ni; H to 1 Ni"}, "top": {"eV_against_the_top_on_the_structures_mesh": 0.0, "parting_P1–H2_Å": 1.93, "bonded": "P to 2 Al and 2 Ni; H to 1 Ni"}, "after": {"eV_against_the_top_on_the_structures_mesh": -0.51, "parting_P1–H2_Å": 3.12, "bonded": "P to 2 Al and 2 Ni; H to 2 Ni"}}, "at_the_top": {"bonds_to_the_slab_Å": {"P1–Ni(s)": [2.17, 2.24], "P1–Al(s)": [2.83, 2.83], "H2–Ni(s)": [1.51]}, "own_bonds_Å": {"P1–H3": 1.43, "P1–H4": 1.43}, "bader_charge_e": -0.25, "bader_charges_e": {"P1": 0.76, "H2": -0.12, "H3": -0.44, "H4": -0.44}, "work_function_eV": {"clean": 4.89, "with_it": 4.42}, "d_band_centre_of_the_bonded_atoms_when_clean_eV": -1.53, "largest_move_of_a_slab_atom_Å": 0.28, "wavenumbers_cm-1": "446i 131 221 226 292 474 586 622 1084 1781 2246 2254", "structure_Å": "P1 0.00 0.00 1.71; H2 -1.11 -1.58 1.56; H3 0.82 -0.70 2.65; H4 -0.93 0.54 2.65; Al(s) -1.82 1.17 -0.12; Al(s) 1.71 -1.33 -0.12; Ni(s) 0.75 1.06 -0.04; Ni(s) -0.90 -1.27 0.10"}}, "notes": ["No barrier was sought between the gas and its adsorbed state."], "run_times": ["a search for a fragment's poses with the learned potential PET-MAD (68 atoms): 126 s on 16 vCPUs (AMD EPYC).", "a search for a step's saddles with the learned potential PET-MAD (68 atoms): 987 s on 16 vCPUs (AMD EPYC).", "rev-vdW-DF2 search for a saddle and its ends in our DFT code, with the learned potential PET-MAD choosing the steps (68 atoms): 273 s on 16 vCPUs (AMD EPYC).", "rev-vdW-DF2 relaxation of a slab in our DFT code (64 atoms): 23 s on 16 vCPUs (AMD EPYC).", "rev-vdW-DF2 single point on a slab in our DFT code, with a search for lower electronic states, 3 runs (64 to 68 atoms): 11 to 148 s each on 16 vCPUs (AMD EPYC).", "r²SCAN+rVV10 single point on a slab in our DFT code, with a search for lower electronic states, 2 runs (64 to 68 atoms): 71 to 114 s each on 16 vCPUs (AMD EPYC).", "optB88-vdW single point on a slab in our DFT code, with a search for lower electronic states, 2 runs (64 to 68 atoms): 18 to 42 s each on 16 vCPUs (AMD EPYC).", "RPBE single point on a slab in our DFT code, with a search for lower electronic states, 2 runs (64 to 68 atoms): 17 to 33 s each on 16 vCPUs (AMD EPYC).", "searches for saddles and their ends with a learned potential, and not DFT (68 atoms): 8 s on one shared H100.", "rev-vdW-DF2 force constants of an adsorbate by finite differences in our DFT code (68 atoms): 263 s on 16 vCPUs (AMD EPYC)."]}